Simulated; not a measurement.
{"formula": "SrCaAl2", "space_group": "Cmcm", "property": "optical response and colour of a metal", "method": {"name": "r²SCAN", "program": "dft", "known_error": "In our tests on 21 metals, its reflectance near 633 nm missed the measured one by 4 percentage points in the median, but by 19 to 28 in copper, TiN and AuAl₂, and in an earlier test by 38 in VN."}, "notes": ["The spectrum is that of independent particles, without local fields or spin–orbit coupling. The free electrons' damping isn't calculated, but taken as 0.1 eV. The transitions between bands are smeared by 0.1 eV, and their lifetimes, which would smooth peaks and dips, are left out.", "A reflectance is a flat surface's at normal incidence, and the colour is that of its mirror reflection in daylight. They and ε are means over polarisations. The film is free-standing and has that mean ε, and the sunlight is AM1.5G. The sphere is far smaller than the wavelength, and a value for a range is a mean over photon energy.", "The lowest plasmon is taken as the first energy at which ε₁ rises through zero with an ε₂ under 2, or under 5 if that zero is sharp. The strongest peak of energy loss can lie far higher. Over 8 eV ε₁ often grazes zero, so the plasmon can be many eV wide, and another zero could have counted. Its energy hasn't been tested against measurement."], "structure": {"cell": {"a": 4.467, "b": 16.261, "c": 7.668}, "sites": [["Sr", "4c", 0, 0.1058, 0.25], ["Ca", "4c", 0, 0.3748, 0.25], ["Al", "8f", 0, 0.2505, 0.5831]], "relaxed_in": "r²SCAN", "starting_structure": "a calculated one from the Alexandria database"}, "values": {"unscreened_plasma_energy_of_free_electrons_eV": 2.37, "least_unscreened_plasma_energy_over_polarisations_eV": 1.9, "polarisation_of_plasmon_and_onset": "along c", "lowest_plasmon_eV": 10.29, "interband_onset_eV": null, "reflectance_percent": {"450 nm": 41, "550 nm": 61, "633 nm": 66, "650 nm": 66}, "permittivity_at_633_nm": {"ε1": -9.1, "ε2": 17}, "interband_ε2": {"0.5 eV": 52, "0.75 eV": 26, "1 eV": 14, "1.25 eV": 15, "1.5 eV": 12, "2 eV": 16, "3 eV": 5.3, "5 eV": 4.3}, "plasmonic_quality_−ε1/ε2_at_633_nm": 0.53, "colour_CIELAB": {"L*": 82, "a*": 0, "b*": 18, "C*": 18}, "sunlight_absorbed_by_an_opaque_piece_percent": 45, "daylight_through_a_10_nm_film_percent": 38, "width_of_hyperbolic_range_eV": 0.15, "absorption_of_a_small_sphere_in_water_um2_per_um3": {"400 to 700 nm": 31, "700 to 1350 nm": 6.6}, "mean_interband_ε2_from_800_to_2500_nm": 21}, "ground_state": {"method": "r²SCAN", "program": "dft", "energy_above_hull_meV_per_atom": 60, "magnetic_order": "none"}, "notes_on_the_results": {"notes": ["The free electrons' plasma energy is 2.37 eV (2.4 along a, 1.9 along b and 2.7 along c). The plasmon is given for light polarised along c, where the crystal conducts best. That polarisation's ε₁ first rises through zero at 1.09 eV, but with an ε₂ of 6.8 that is too damped to count as a plasmon. The lowest zero that is sharp, or has little loss, is the plasmon at 10.29 eV.", "Up to 8 eV, the mean ε₂ of the transitions between bands has a local peak of 29 at 1.8 eV. For light polarised along c, the ε₂ of the transitions between bands is already over 1 at 0.3 eV, the lowest energy that is looked at, so no onset is given. A clear window, in which it stays under 1 just above the plasmon, is looked for only where the plasmon lies under 5 eV.", "Between 0.5 and 5 eV, a small sphere of it in water absorbs with its most prominent peak at 2.20 eV, where its cross-section for each volume is 36 μm² per μm³ and ε is −2.7 + 2.7i for the polarisation that absorbs most. By 5 eV that cross-section has risen further, to 111. The sphere's plasmon needs ε₁ near −3.5 and a small ε₂.", "From 1.45 eV to 1.60 eV the crystal is hyperbolic: ε₁ is negative for one polarisation and positive for another, and in both larger in size than ε₂. The loss matters least at 1.58 eV, where ε is 25 + 23i along a, −12 + 10i along b and 25 + 22i along c. Its lower end is set by the negative ε₁, and just beyond it ε is −16 + 16i along b. Its upper end is set by the positive ε₁, and just beyond it ε is 25 + 27i along c."]}, "run_times": {"this_property": ["r²SCAN single point with independent-particle optics (8 atoms, 240 k-points, 120-point k-mesh for the optics, 121 bands, k·p interpolation between the k-points): 2.0 min on 4 vCPUs (Intel Xeon)."]}}